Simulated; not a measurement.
{"formula": "Rh2MnSn", "space_group": "I4/mmm", "property": "relaxed structure and ground state", "method": {"name": "RPBE", "program": "dft", "in_general": "The crystal is relaxed with density functional theory in a plane-wave PAW code, using RPBE, a GGA functional, with spin. DFT starts from a learned potential's guess (PET-MAD or PET-OMat) where that lies near the starting structure, and from the starting structure too where the guess goes far. A few collinear magnetic orders are tried wherever a moment survives, and the relaxation keeps the starting symmetry unless such an order lowers it. All this is at 0 K, for perfectly ordered crystals, without zero-point energy, spin–orbit coupling, a Hubbard U or long-range dispersion forces."}, "values": {"volume_Å3_per_atom": 15.88, "density_g_per_cm3": 9.92, "formation_energy_eV_per_atom": -0.445, "band_gap_eV": 0.0, "magnetic_order": "antiferromagnetic", "net_spin_moment_μB_per_formula_unit": 0.0, "largest_atomic_spin_moment_μB": 3.85}, "structure": {"cell": {"a": 4.282, "c": 6.927}, "sites": [["Rh", "4d", 0, 0.5, 0.25], ["Mn", "2a", 0, 0, 0], ["Sn", "2b", 0, 0, 0.5]], "relaxed_in": "RPBE", "starting_structure": "a measured one from the Crystallography Open Database", "before_relaxation": {"space_group": "Fm-3m", "cell": {"a": 6.242}, "sites": [["Rh", "8c", 0.25, 0.25, 0.25], ["Mn", "4a", 0, 0, 0], ["Sn", "4b", 0.5, 0.5, 0.5]]}}, "measured": ["Measured at an unlisted temperature, in space group Fm-3m: a = 6.242 Å (Suits, Solid State Communications 18, 423, 1976; COD 1539535). The relaxed volume is 4.5% larger. The relaxed crystal is less symmetric than the measured one: its cell's shape differs by strains of up to 9.0%."], "notes_on_the_results": {"notes": ["Relaxed Rh₂MnSn: space group I4/mmm, 4 atoms in the primitive cell, 15.88 Å³ per atom, 9.92 g/cm³", "The crystal began in space group Fm-3m with 4 atoms in the primitive cell, and lost some of that symmetry.", "Neighbours: Rh has 4 Mn at 2.75 Å, 4 Sn at 2.75 Å and 4 Rh at 3.03 Å. Mn has 8 Rh at 2.75 Å and 4 Sn at 3.03 Å. Sn has 8 Rh at 2.75 Å and 4 Mn at 3.03 Å.", "Formation energy: −0.445 eV per atom, from fcc Rh (space group Fm-3m), α-Mn (space group I-43m, taken as ferrimagnetic, unlike the real metal) and grey Sn (space group Fd-3m).", "Magnetism: antiferromagnetic, with no net moment. Spins are parallel out to 4.28 Å, and opposed in all of the Mn–Mn pairs at 4.60 Å and in none at 6.06 Å. The spins form alternating (001) layers, 3.5 Å apart. In the usual cubic axes of the undistorted crystal, they are (100) layers. The moments within atomic spheres, whose radii are about 0.4 of each atom's shortest bond and so grow with it, are Mn ±3.85, Sn ±0.03 μB.", "This is the lowest state found from six collinear starts. On the structure relaxed from parallel spins, rougher runs with fewer k-points give the states these energies in meV per Mn, by the share of Mn–Mn pairs that are opposed: parallel, 0; 1/4 at 4.48 Å and half at 6.34 Å, +41; 2/3 at 4.48 Å and 1/3 at 6.34 Å, +52; this order (2/3 at 4.48 Å and none at 6.34 Å), +55. With each relaxed and with the full k-points, this state lies 29 meV per Mn below parallel spins. The list leaves out further states, from +58 up.", "This order ends lower than in the list, after a relaxation that strains the crystal by up to 8.8%.", "Band gap (RPBE): none, so it is a metal. Its electrons could fill whole bands, but these overlap the next by at least 1.12 eV. The density of states at the Fermi level, averaged over about 0.1 eV, is 0.22 per eV per atom."]}, "run_times": {"this_calculation": ["RPBE single point, 10 runs (spin-polarised): from 4 s (4 atoms, 8×8×8 k-mesh, light settings) to 20 s (8 atoms, 640 k-points) on 4 vCPUs (Intel Xeon), summing to 1.7 min.", "RPBE relaxation, 5 runs (spin-polarised): from 9 s (4 atoms, 9×9×9 k-mesh, 5 steps) to 37 s (8 atoms, 294 k-points, 7 steps) on 4 vCPUs (Intel Xeon), summing to 96 s.", "RPBE single point (4 atoms, 8×8×8 k-mesh, spin-polarised, light settings): 4 s on 4 vCPUs (Intel Xeon).", "RPBE single point with band energies (8 atoms, 640 k-points, bands at 179 k-points, spin-polarised): 7 s on 16 vCPUs (AMD EPYC).", "Together these used 15 vCPU-minutes."]}}